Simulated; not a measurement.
{"formula": "Cu2MnTe2", "space_group": "F-43m", "property": "relaxed structure and formation energy", "method": {"name": "r²SCAN", "program": "dft", "known_error": "On compounds other than oxides and halides in our tests, it missed measured formation enthalpies by 0.06 eV per atom and volumes by 1.6% on average. Its competing phases and elements may have used any of our builds. Put on one zero, their energies agreed within 0.13 meV per atom in nine of ten, but about one magnetic run in fifty ended in another state."}, "notes": ["A learned potential took the relaxation's first steps, and DFT finished it. No distortion of lower symmetry was looked for, except any that an order of spins or orbitals brings, so the crystal may be unstable against one.", "The values with spin–orbit coupling rest on a further run, with no atom moved and the spins started along c. All the others leave it out.", "The hull is built from a list of measured and predicted phases of these elements, in the same method. Most of those were relaxed by a learned potential and then loosely by DFT, which in a few left the potential's cell as it was.", "In our tests the cohesive energies of 22 transition metals missed by 0.4 eV per atom on average, and a compound carries its elements' errors in proportion.", "A label such as Cu1 counts that element's sites, in the structure's order.", "The formation energy is relative to fcc Cu, antiferromagnetic δ-Mn (lower in r²SCAN than its usual form) and trigonal Te.", "Our list of phases has no other structure of this formula, so none was compared.", "The relaxed crystal is itself among the listed phases, one from the Materials Project.", "Its gap is called direct or indirect in the zone of the magnetic cell, which is twice as large as the crystal's primitive cell and folds its bands.", "With spin–orbit coupling a gap in r²SCAN is usually too narrow, so it needn't be nearer the real one than the gap without.", "r²SCAN can choose the wrong magnetic order, or give one to a crystal that really has none."], "caution": "Some of these results are doubtful; see the notes after them.", "structure": {"cell": {"a": 12.035}, "sites": [["Cu", "4a", 0, 0, 0], ["Cu", "4c", 0.25, 0.25, 0.25], ["Cu", "24f", 0.2484, 0, 0], ["Mn", "16e", 0.6259, 0.6259, 0.6259], ["Te", "16e", 0.3729, 0.3729, 0.3729], ["Te", "16e", 0.8711, 0.8711, 0.8711]], "relaxed_in": "r²SCAN", "before_relaxation": {"source": "a calculated one from the Materials Project", "space_group": "F-43m", "cell": {"a": 12.092}, "sites": [["Cu", "4a", 0, 0, 0], ["Cu", "4c", 0.25, 0.25, 0.25], ["Cu", "24f", 0.2484, 0, 0], ["Mn", "16e", 0.6258, 0.6258, 0.6258], ["Te", "16e", 0.3726, 0.3726, 0.3726], ["Te", "16e", 0.87, 0.87, 0.87]]}}, "values": {"formation_energy_eV_per_atom": -0.248, "energy_above_hull_meV_per_atom": 39, "cohesive_energy_eV_per_atom": 3.36, "band_gap_eV": 0.8, "gap_is_direct": false, "least_direct_gap_eV": 0.81, "density_g_per_cm3": 6.66, "volume_Å3_per_atom": 21.79, "magnetic_order": "antiferromagnetic", "kind_of_order_is_decided_in_this_method": true, "net_moment_μB_per_formula_unit": 0.0, "formation_energy_with_spin_orbit_eV_per_atom": -0.239, "band_gap_with_spin_orbit_eV": 0.63, "dimensions_of_bonding": 3, "is_polar": false, "nearest_neighbours_Å": {"Cu–Te": 2.56, "Cu–Mn": 2.62}, "neighbours": {"Cu1": "4 Te at 2.69 Å and 6 Cu at 2.99 Å [CuTe₄ tetrahedron]", "Cu2": "4 Te at 2.56 Å [CuTe₄ tetrahedron]", "Cu3": "2 Mn at 2.62 Å, 4 Te (2 at 2.62 and 2 at 2.63 Å) and 1 Cu at 2.99 Å [CuTe₄ tetrahedron]", "Mn": "3 Cu at 2.62 Å and 6 Te (3 at 2.95 and 3 at 3.05 Å)", "Te1": "4 Cu (1 at 2.56 and 3 at 2.63 Å) and 3 Mn at 3.05 Å", "Te2": "4 Cu (3 at 2.62 and 1 at 2.69 Å) and 3 Mn at 2.95 Å"}, "lowest_mixture_of_other_formulas": [{"formula": "Cu7Te4", "space_group": "P-3m1", "share_of_atoms": 0.55, "formation_energy_eV_per_atom": -0.081, "structure_is_from": "OQMD"}, {"formula": "MnTe", "space_group": "P4/nmm", "share_of_atoms": 0.4, "formation_energy_eV_per_atom": -0.607, "structure_is_from": "our own calculations"}, {"formula": "Cu", "share_of_atoms": 0.05}], "energy_above_that_mixture_meV_per_atom": 39}, "notes_on_the_results": {"notes": ["Through its 4 Te, Cu1 shares edges with 6 Cu, and corners with 12 Mn. Through its 4 Te, Cu2 shares corners with 12 Cu (Cu–Te–Cu 110°) and 12 Mn. Through its 4 Te, Cu3 shares faces with 2 Mn, an edge with 1 Cu, and corners with 10 Cu (Cu–Te–Cu 107 to 110°) and 6 Mn. Through its 6 Te, Mn shares faces with 3 Cu, edges with 6 Mn, and corners with 15 Cu.", "The MnTe in the mixture lies 49 meV per atom below its usual form, which is in space group P6_3/mmc (COD 1537607).", "In its magnetic order, a distortion strains the crystal by up to 0.3% and shifts atoms by up to 0.01 Å, which is averaged out in the structure that is given.", "Its band edges weren't searched for again with spin–orbit coupling, so its gap with that may be too wide.", "Without a U, the gap in r²SCAN of a compound with moments on an open d shell can be several times too narrow."]}, "run_times": {"relaxation_and_ground_state": ["The learned potential PET-OMat, first guess at the structure, which DFT may not use (20 atoms): 10 s on 4 vCPUs (AMD EPYC).", "r²SCAN single point (20 atoms, 3×3×3 k-mesh, spin-polarised): 20 s on 4 vCPUs (AMD EPYC 9R45).", "r²SCAN single point, 3 runs (spin-polarised): from 22 s (20 atoms, 5×5×5 k-mesh) to 87 s (40 atoms, 54 k-points) on 16 vCPUs (AMD EPYC), summing to 2.3 min.", "r²SCAN relaxation, 2 runs (spin-polarised): 18 s (20 atoms, 4×4×4 k-mesh, 5 steps) and 88 s (40 atoms, 36 k-points, 4 steps) on 16 vCPUs (AMD EPYC).", "r²SCAN single point, 6 runs (spin-polarised, light settings): from 18 s (20 atoms, 4×4×4 k-mesh) to 47 s (40 atoms, 32 k-points) on 16 vCPUs (AMD EPYC), summing to 3.0 min.", "r²SCAN single point (20 atoms, 4×4×4 k-mesh, spin-polarised, light settings): 30 s on 4 vCPUs (AMD EPYC).", "r²SCAN single point with band energies, 3 runs (40 atoms, 54 k-points, spin-polarised): from 2.2 min (bands at 24 k-points) to 5.1 min (bands at 59 k-points) on 16 vCPUs (AMD EPYC), summing to 10 min.", "r²SCAN single point with band energies (40 atoms, 16 k-points, bands at 12 k-points, spin-polarised): 5 s on one H100 GPU.", "r²SCAN+SOC single point with band energies (40 atoms, 16 k-points, bands at 12 k-points): 30 min on 16 vCPUs (AMD EPYC).", "Together these used 13 vCPU-hours and 5 s of an H100."]}}